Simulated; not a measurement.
{"formula": "GeSi", "crystal": "ordered SiGe", "space_group": "F-43m", "property": "how much a point defect lowers the lattice thermal conductivity", "of": {"defect": "Sr on Si's site", "site": "4c (0.25, 0.25, 0.25)", "charge": 0, "unpaired_electrons": 0, "guest's_distance_from_that_site_in_r²SCAN_Å": 1.02, "masses_amu": {"Sr": 87.6, "Si": 28.1}, "1e20_per_cm3_as_percent_of_the_atoms": 0.21}, "series": ["Defects on Si's site in ordered SiGe, at a charge of 0, as scatterers of heat", "Sr on Si's site in ordered SiGe, at each charge, as a scatterer of heat", "Sr on Si's site in different crystals, at a charge of 0, as a scatterer of heat"], "method": {"programs": "VASP 6.6.1 for the forces, phono3py 4.13 for three-phonon scattering and the Boltzmann equation, FourPhonon 1.3 for four-phonon scattering, and our own scripts for the sum over the three lowest branches, isotope scattering (by Tamura's formula), relaxations, force constants and T-matrix", "steps": ["The defect's spin and starting structure were taken from a separate search of ours in VASP, among several structures. By that search's energies in r²SCAN, set against HSE06's band edges, this is its stable charge for Fermi levels from 0.27 to 0.66 eV above the valence-band top, in a gap of 1.09 eV.", "It was relaxed in r²SCAN in supercells of 64 and 216 sites, and from r²SCAN's structure in HSE06 and in PBEsol in 64, each at that method's own lattice constants. Since one k-point can distort a defect in the small supercell, r²SCAN relaxed it there with 4 symmetric ones, and the force that one alone then leaves was taken out of the other two methods' relaxations. Its distances and stretching constants are given for the large supercell in r²SCAN, and for the small one in the other two.", "In each of those, force constants were calculated for the guest and its first neighbours, and for any far-moved or spin-bearing atoms and their neighbours, by moves of ±0.02 Å, with symmetry used for equivalent atoms. In r²SCAN's small supercell that was done for the nearest 19 atoms, out to about the second neighbours, and every method takes the outer ones' part from there. HSE06 and PBEsol take the change from the small supercell to the large one from r²SCAN. Further out, to about 11 Å, the change in the force constants comes from the defect's strain and the pure crystal's third-order constants.", "Each phonon's rate of scattering is the T-matrix's, which holds to all orders for one defect in an endless crystal (after Mingo and others, 2010). It's averaged over the defect's orientations, multiplied by the concentration, and added to the phonon's other rates. A rate that is given for a frequency is a weighted mean over the phonons within about 12% of it, each scaled to it as the fourth power (or within about 20% and as the square, for the pure crystal's). So near a sharp resonance it can be far from the rate at that very frequency. Mass and bonds interfere, so their separate parts don't add up to the whole. A resonance here is a frequency at which one scattering channel's phase shift rises through an odd multiple of π/2, where that channel scatters as strongly as it can. It may be sharp or very broad, and is counted only if the shift goes on by at least 0.1π before it falls back. The shifts are found with the crystal's spectrum smoothed over about 0.2% of its highest frequency, so a resonance that needs a sharper feature of that spectrum, such as a flat band's edge, isn't counted. In 200 tests on coarser grids of frequencies and wavevectors, 96% gave the same result within 3%. In the others the lowest resonance moved by up to 60%, or was found on only one grid.", "The pure crystal was relaxed in each method, at 0 K and with no thermal expansion. HSE06's was relaxed in r²SCAN with the hybrid's change in the forces and stress added, as found in a supercell of 64 atoms.", "Its harmonic force constants come from moving each atom by ±0.02 Å, in r²SCAN in a supercell of 216 atoms. HSE06's and PBEsol's are those, plus the method's own difference from r²SCAN in 64 atoms. Each supercell has one k-point, away from Γ, and a cutoff of 420 eV. The host's Ge has its d shell in the PAW core. The dipoles' long-range part has VASP's Born charges in PBEsol, and the electronic permittivity in r²SCAN from our DFT code.", "Its third- and fourth-order constants were fitted to the forces in small, randomly shaken supercells, in r²SCAN and in PBEsol. HSE06 has no fit of its own. It takes r²SCAN's, with the third order multiplied by 1.01, the ratio of the two methods' cubic forces in one shaken supercell.", "The conductivity is the lattice's alone, with three-phonon, four-phonon and natural isotope scattering, and is a mean over directions unless one is named. Relaxation times were summed over a mesh of 29,791 wavevectors, except in the three lowest branches, which our own script summed over 6,000 distinct ones that crowd towards Γ. There the three- and four-phonon rates are interpolated, with the three-phonon ones near Γ calculated on meshes two and four times as fine. For longer waves than were calculated, both are taken to fall as the square of the frequency. What the full solution of the Boltzmann equation adds to the relaxation times' result was taken from a mesh of 9,261 wavevectors, and the tunnelling between branches was added."], "known_error": "This method missed our pass mark against measurements at 300 K. For 11 impurities that give few free carriers, r²SCAN's added thermal resistivity is typically off by a factor of 1.6, either way, where the mark was 1.5. The worst three are off by 2.5 to 3, and the conductivity itself typically by 22%. Of 21 pairs of their samples that differ clearly, 15 are in the right order. A twelfth impurity gave no result. The change in the force constants is cut off beyond the nearest atoms, in every method alike. Against r²SCAN's own forces for a frozen sound wave, on ten dopants, that put the bonds' part of the scattering off by about 10% in the middle of the acoustic band, and by a typical factor of 1.5 (2.7 at worst) at the lowest frequencies tested, either way. Against published calculations of 12 defects, r²SCAN's added resistivity is within 40% for nine. For three shallow dopants it's about two to four times smaller than theirs, which we haven't explained."}, "results": {"r²SCAN": {"mean_conductivity_at_300_K_W_per_m_K": {"pure": 128, "1e17 per cm³": 126, "1e18 per cm³": 115, "1e19 per cm³": 73.6, "1e20 per cm³": 28.4, "1e21 per cm³": 10.3}, "defects_per_cm3_that_lower_it_by": {"a tenth": 9.6e+17, "half": 1.5e+19}, "with_1e20_defects_per_cm3": {"fall_at_300_K_percent": 78, "added_thermal_resistivity_at_300_K_m_K_per_kW": 27, "conductivity_at_300_K_with_part_of_the_scattering_W_per_m_K": {"the change of mass alone": 77.2, "the change of the bonds alone": 31.4}, "other_conductivities_W_per_m_K": {"at 200 K": {"pure": 194, "with_defects": 38.8}, "at 400 K": {"pure": 95.0, "with_defects": 23.7}, "at 600 K": {"pure": 61.1, "with_defects": 18.7}, "with boundaries that limit free paths to 20 nm, at 300 K": {"pure": 10.5, "with_defects": 6.36}, "with boundaries that limit free paths to 100 nm, at 300 K": {"pure": 29.5, "with_defects": 11.0}, "with boundaries that limit free paths to 1000 nm, at 300 K": {"pure": 73.1, "with_defects": 15.7}}, "below_which_half_of_the_heat_is_carried_by_relaxation_times_at_300_K": {"frequency_THz": {"pure": 2.1}, "free_path_nm": {"pure": 780}}, "mean_scattering_rates_of_phonons_at_300_K_per_ns": {"0.5 THz": {"by_their_mass_alone": 0.0067, "in_the_pure_crystal": 0.74}, "1 THz": {"by_their_mass_alone": 0.12, "in_the_pure_crystal": 1.9}, "1.5 THz": {"by_their_mass_alone": 0.84, "in_the_pure_crystal": 2.6}, "2 THz": {"by_their_mass_alone": 5.0, "in_the_pure_crystal": 4.0}, "3 THz": {"by_their_mass_alone": 35, "in_the_pure_crystal": 22}, "4 THz": {"by_their_mass_alone": 16, "in_the_pure_crystal": 33}}}, "lowest_resonance": {"frequency_THz": 0.92}, "the_guest's_neighbours": [{"to": "2 Ge", "distance_Å": 2.85, "stretching_constant_eV_per_Å2": 5.0}, {"to": "2 Ge", "distance_Å": 2.99, "stretching_constant_eV_per_Å2": 3.9}], "Si's_neighbours_in_the_pure_crystal": [{"to": "4 Ge", "distance_Å": 2.4, "stretching_constant_eV_per_Å2": 7.3}], "principal_stiffnesses_against_moving_that_atom_alone_eV_per_Å2": {"Sr": [3.4, 6.0, 10.7], "Si in the pure crystal": [13.1, 13.1, 13.1]}}, "HSE06": {"mean_conductivity_at_300_K_W_per_m_K": {"pure": 133, "1e17 per cm³": 132, "1e18 per cm³": 119, "1e19 per cm³": 76.1, "1e20 per cm³": 29.4, "1e21 per cm³": 10.4}, "defects_per_cm3_that_lower_it_by": {"a tenth": 9.2e+17, "half": 1.5e+19}, "with_1e20_defects_per_cm3": {"fall_at_300_K_percent": 78, "added_thermal_resistivity_at_300_K_m_K_per_kW": 26, "conductivity_at_300_K_with_part_of_the_scattering_W_per_m_K": {"the change of mass alone": 80.9, "the change of the bonds alone": 32.5}, "other_conductivities_W_per_m_K": {"at 200 K": {"pure": 203, "with_defects": 40.2}, "at 400 K": {"pure": 99.5, "with_defects": 24.5}, "at 600 K": {"pure": 64.4, "with_defects": 19.3}, "with boundaries that limit free paths to 20 nm, at 300 K": {"pure": 10.7, "with_defects": 6.4}, "with boundaries that limit free paths to 100 nm, at 300 K": {"pure": 30.5, "with_defects": 11.0}, "with boundaries that limit free paths to 1000 nm, at 300 K": {"pure": 75.5, "with_defects": 15.7}}, "below_which_half_of_the_heat_is_carried_by_relaxation_times_at_300_K": {"frequency_THz": {"pure": 2.2}, "free_path_nm": {"pure": 810}}, "mean_scattering_rates_of_phonons_at_300_K_per_ns": {"0.5 THz": {"by_their_mass_alone": 0.0065, "in_the_pure_crystal": 0.68}, "1 THz": {"by_their_mass_alone": 0.12, "in_the_pure_crystal": 1.9}, "1.5 THz": {"by_their_mass_alone": 0.82, "in_the_pure_crystal": 2.6}, "2 THz": {"by_their_mass_alone": 4.8, "in_the_pure_crystal": 3.8}, "3 THz": {"by_their_mass_alone": 35, "in_the_pure_crystal": 22}, "4 THz": {"by_their_mass_alone": 16, "in_the_pure_crystal": 30}}}, "lowest_resonance": {"frequency_THz": 0.9}, "the_guest's_neighbours": [{"to": "2 Ge", "distance_Å": 2.9, "stretching_constant_eV_per_Å2": 4.4}, {"to": "2 Ge", "distance_Å": 2.98, "stretching_constant_eV_per_Å2": 3.9}], "Si's_neighbours_in_the_pure_crystal": [{"to": "4 Ge", "distance_Å": 2.4, "stretching_constant_eV_per_Å2": 7.7}], "principal_stiffnesses_against_moving_that_atom_alone_eV_per_Å2": {"Sr": [3.5, 6.0, 9.9], "Si in the pure crystal": [13.5, 13.5, 13.5]}}, "PBEsol": {"no_result": "Relaxed in PBEsol with one k-point, it left r²SCAN's structure, so it was relaxed again with 4 symmetric ones. Relaxed in PBEsol, in the small supercell, its highest filled level lies only 0.08 eV below the lowest empty one of that spin. Its vibrations would then mix those levels, which force constants don't describe."}}, "structure": {"host": {"cell_in_Å": {"r²SCAN": {"a": 5.553}, "HSE06": {"a": 5.546}, "PBEsol": {"a": 5.56}}, "sites_in_r²SCAN": [["Ge", "4a", 0.0, 0.0, 0.0], ["Si", "4c", 0.25, 0.25, 0.25]], "starting_structure": "a calculated one from the Materials Project"}, "the_guest's_place_in_r²SCAN_as_fractions_of_the_cell": [0.25, 0.433, 0.25], "nearby_atoms_in_r²SCAN_in_Å_from_the_guest_with_x_along_a_and_y_in_the_plane_of_a_and_b": [["Sr", 0.0, 0.0, 0.0], ["Ge", -1.93, 0.79, 1.93], ["Ge", 1.94, 0.8, -1.94], ["Ge", -1.32, -2.33, -1.32], ["Ge", 1.32, -2.33, 1.32], ["Si", -2.87, 1.81, 0.0], ["Si", 0.0, 1.81, 2.87], ["Si", 2.87, 1.81, -0.01], ["Si", 0.01, 1.81, -2.87], ["Ge", -1.37, 3.14, -1.38], ["Ge", 1.38, 3.14, 1.37], ["Si", -2.77, -1.1, -2.76], ["Si", 2.76, -1.1, 2.77], ["Si", 2.87, -1.12, -2.87], ["Si", -2.88, -1.12, 2.88]]}, "notes": {"on all the methods": ["These values are for this defect alone, spread at random, with no clusters or precipitates. The higher concentrations may be far more than the crystal can dissolve.", "In r²SCAN the guest has moved 1.0 Å off the site of the Si that it replaces, so it isn't a plain substitution, and is more like an interstitial beside a vacancy.", "Spin–orbit coupling is left out.", "In r²SCAN, the added resistivity at 1e20 per cm³ changes by 2.2% without the finest mesh of wavevectors, by relaxation times, and by 1.1% if the second neighbours' own force constants come from the strain alone.", "The real material's atoms are disordered, which scatters phonons strongly. This ordered model conducts much better, so a defect lowers its conductivity by a larger share.", "The pure crystal's own force constants and scattering rates were calculated once beforehand, in 105 core-hours, which the runs below leave out."], "on r²SCAN": ["An atom beside the defect is held so loosely that it would move by 0.20 Å (root mean square) along its softest direction at 300 K, against 0.08 Å in the pure crystal. Harmonic force constants describe that poorly, so these values are rough.", "Its highest filled level lies only 0.31 eV below the lowest empty one of that spin. The force constants are sensitive to that gap, and phonons may also scatter by exciting the electrons, which is left out."], "on HSE06": ["An atom beside the defect is held so loosely that it would move by 0.20 Å (root mean square) along its softest direction at 300 K, against 0.08 Å in the pure crystal. Harmonic force constants describe that poorly, so these values are rough.", "Left free, it lost some of the symmetry of r²SCAN's structure in the small supercell, but gained only 28 meV by that. The single k-point lacks that symmetry too and is the likely cause, so it was relaxed again with the symmetry held, and that is the structure used."]}, "run_times": ["r²SCAN relaxation in VASP, 2 runs (64 to 216 atoms): 827 to 1,302 s each on 32 vCPUs (AMD EPYC, Intel Xeon).", "r²SCAN relaxation in VASP (64 atoms): 42 s on 16 vCPUs (AMD EPYC).", "r²SCAN force constants in VASP, 2 runs (64 atoms): 1,264 to 2,196 s each on 16 vCPUs (AMD EPYC, Intel Xeon).", "the change in the force constants, and the supercell's stability, 6 runs: 1 to 3 s each on 4 vCPUs (AMD EPYC).", "r²SCAN force constants in VASP, 5 runs (216 atoms): 913 to 1,403 s each on 32 vCPUs (AMD EPYC, Intel Xeon).", "the T-matrix, and the Boltzmann equation in phono3py, 2 runs: 347 to 350 s each on 16 vCPUs (AMD EPYC, Intel Xeon).", "the scattering's phase shifts, for any resonances, 2 runs: 97 to 100 s each on 16 vCPUs (AMD EPYC).", "HSE06 relaxation in VASP, 2 runs (64 atoms): 653 to 1,284 s each on 16 vCPUs (AMD EPYC).", "HSE06 force constants in VASP, 4 runs (64 atoms): 1,258 to 4,237 s each on 16 vCPUs (AMD EPYC).", "PBEsol relaxation in VASP, 3 runs (64 atoms): 28 to 223 s each on 16 vCPUs (AMD EPYC, Intel Xeon).", "PBEsol force constants in VASP (64 atoms): 544 s on 16 vCPUs (AMD EPYC).", "PBEsol relaxation in VASP, 2 runs (64 atoms): 269 to 473 s each on 32 vCPUs (AMD EPYC, Intel Xeon)."]}